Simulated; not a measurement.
{"formula": "Fr2LiMoF6", "space_group": "Fm-3m", "property": "Bader charges", "method": {"name": "r²SCAN+U (U = 2.7 eV on Mo), with Bader's analysis of the density", "program": "our DFT code", "known_error": "In our tests on over 100 crystals, our DFT code's and VASP's mean charges of an element differed by 0.01 e in the median, and by about 0.3 e at most, in perchlorates, where our DFT code's match a calculation with all the electrons."}, "notes": ["A Bader charge is not an oxidation state: in a salt it's usually smaller, and in an alloy it also counts how the atoms share the space.", "Our own script averages the atoms' charges, and gives any maximum of the density on a bond between two like atoms of a non-metal or metalloid to those atoms.", "The values leave out spin–orbit coupling.", "The remaining notes are on the crystal's structure and ground state.", "Nearly all the compounds of Fr from which the hull is built are copies of like elements' compounds, so a missing competing phase is likelier than usual.", "The gap in r²SCAN+U may be too narrow, but a U on Mo or W can also open a gap in a crystal that is really a metal.", "r²SCAN+U can choose the wrong magnetic order, or give one to a crystal that really has none."], "caution": "The crystal's structure or ground state is in some doubt; see the notes after the results.", "values": {"mean_charges_e": {"Fr": 0.94, "Li": 0.95, "Mo": 2.14, "F": -0.83}, "mean_basin_volumes_Å3": {"Fr": 32.8, "Li": 4.1, "Mo": 12.4, "F": 14.9}}, "structure": {"cell": {"a": 8.822}, "sites": [["Fr", "8c", 0.25, 0.25, 0.25], ["Li", "4a", 0, 0, 0], ["Mo", "4b", 0.5, 0.5, 0.5], ["F", "24e", 0.2628, 0, 0]], "relaxed_in": "r²SCAN+U (U = 2.7 eV on Mo)", "starting_structure": "a guess, made by putting other elements into another crystal's structure, with its cell estimated from like compounds, by learned potentials and a fit to DFT's volumes"}, "ground_state": {"method": "r²SCAN+U", "program": "our DFT code", "energy_above_hull_meV_per_atom": 32, "magnetic_order": "ferromagnetic", "kind_of_order_is_decided_in_this_method": false}, "notes_on_the_results": {"notes": ["The remaining notes are on the crystal's structure and ground state.", "The magnetic order is undecided, since the lowest states are too close to rank with confidence.", "The gap depends on the order: in r²SCAN+U and on the same k-points, another state, with opposed spins and no net moment, has a gap that is 0.09 eV wider."]}, "run_times": {"this_property": ["Our DFT code, r²SCAN+U single point with Bader charges (10 atoms, 6×6×6 k-mesh, spin-polarised): 14 s on 4 vCPUs (Intel Xeon)."]}}